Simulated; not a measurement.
{"formula": "Y3CuZn", "space_group": "Cmcm", "property": "electric field gradients and quadrupole couplings", "method": {"name": "r²SCAN", "program": "dft", "known_error": "These runs use the DFT code's usual PAW data, as the ground state did."}, "notes": ["The gradients are for atoms at rest. Vzz is the tensor's principal value of largest size. A coupling is the size of eQVzz/h, for the isotope's tabulated quadrupole moment Q (Stone, IAEA, INDC(NDS)-0833, 2021). A site's number counts its element's sites in the structure's order.", "The gradients are those of the magnetic state, whose order, uneven filling of the orbitals or slight distortion can give a site a gradient or an asymmetry that the structure's symmetry forbids. Where it makes a site's atoms differ, the largest is given. An NQR line leaves out the hyperfine field of that order, which would split it."], "caution": "Some of these results are doubtful; see the notes after them.", "structure": {"cell": {"a": 4.996, "b": 19.289, "c": 5.003}, "sites": [["Y", "4c", 0, 0.0688, 0.25], ["Y", "4c", 0, 0.2481, 0.25], ["Y", "4c", 0, 0.4278, 0.25], ["Cu", "4c", 0, 0.6609, 0.25], ["Zn", "4c", 0, 0.8416, 0.25]], "relaxed_in": "r²SCAN", "starting_structure": "a calculated one from the Alexandria database"}, "values": {"sites": {"Y1": {"Vzz_1e21_V_per_m2": -0.2, "asymmetry": 0.54}, "Y2": {"Vzz_1e21_V_per_m2": 1.63, "asymmetry": 0.23}, "Y3": {"Vzz_1e21_V_per_m2": -0.36, "asymmetry": 0.24}, "Cu": {"Vzz_1e21_V_per_m2": 0.58, "asymmetry": 0.4, "Vzz_axis": "along b", "isotope": "63Cu", "quadrupole_coupling_size_MHz": 3.11, "highest_NQR_line_MHz": 1.59}, "Zn": {"Vzz_1e21_V_per_m2": 0.19, "asymmetry": 0.55, "isotope": "67Zn", "quadrupole_coupling_size_MHz": 0.557, "highest_NQR_line_MHz": 0.159}}}, "ground_state": {"method": "r²SCAN", "program": "dft", "energy_above_hull_meV_per_atom": 38, "magnetic_order": "antiferromagnetic"}, "notes_on_the_results": {"notes": ["By Löwdin's projections in the DFT code, Cu's d orbitals hold 9.71 electrons, and dxy + dx²−y² − (dxz + dyz)/2 − dz² is 0.00, with z along the axis of Vzz. These counts move charge from anions to cations, so they compare only between sites with like neighbours, and to about 0.03 electron. A positive imbalance makes Vzz more positive, but uneven p orbitals, which aren't counted, often outweigh it.", "At Y1, Y2, Y3 and Zn, a coarser mesh of k-points may change the gradient by up to a quarter, or by 0.04 × 10²¹ V/m² where it is small.", "The remaining notes are on the crystal's structure and ground state.", "Only some starts reach its moments, and DFT often gives such a metal moments that the real one lacks, so this one's may not be real."]}, "run_times": {"this_property": ["r²SCAN single point with electric field gradients (20 atoms, 384 k-points, spin-polarised): 99 s on 16 vCPUs (Intel Xeon).", "r²SCAN single point with electric field gradients on a coarser k-mesh as a check (20 atoms, 192 k-points, spin-polarised): 2.2 min on 16 vCPUs (Intel Xeon).", "r²SCAN single point, 2 runs (20 atoms, 192 k-points, spin-polarised): 3.0 to 3.7 min each on 16 vCPUs (AMD EPYC).", "Together these used 2.8 vCPU-hours."]}}